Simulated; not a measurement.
{"formula": "La5ScZn4", "space_group": "P4/mmm", "property": "magnetic ground state among collinear orders", "method": {"name": "r²SCAN", "program": "dft", "known_error": "On metals with no moment on V to Ni or in an f shell in our tests, it told rightly whether a magnet has a net moment or is an antiferromagnet in 4 of 7, gave moments to 7 of 18 that have no magnetic order, and made weak magnets' moments several times too large. Its competing phases and elements may have used any of our builds. Put on one zero, their energies agreed within 0.13 meV per atom in nine of ten, but about one magnetic run in fifty ended in another state."}, "notes": ["The moments are spins alone, and a site's is that within a sphere whose radius is about 0.4 of its atom's shortest bond.", "A label such as La1 counts that element's sites, in the structure's order.", "The polarisation is averaged over about 0.1 eV.", "r²SCAN can give a metal moments that are too large, or that the real one lacks, and can choose the wrong order."], "caution": "Some of these results are doubtful; see the notes after them.", "values": {"magnetic_order": "ferromagnetic", "kind_of_order_is_decided_in_this_method": false, "net_moment_μB_per_formula_unit": 0.34, "magnetisation_T": 0.014, "site_moments_μB": {"La1": 0.04, "La2": -0.1, "La3": 0.08, "Sc": 0.31}, "spin_polarisation_at_fermi_level_percent": 12, "list_of_orders": [{"order": "parallel spins", "energy_meV_per_magnetic_atom": 0}, {"order": "spins opposed in none of the Sc–Sc pairs at 3.76 Å and all at 19.37 Å", "energy_meV_per_magnetic_atom": 1.8}, {"order": "spins opposed in half of the Sc–Sc pairs at 3.76 Å and none at 19.37 Å (0.2 μB on Sc)", "energy_meV_per_magnetic_atom": 20}, {"order": "spins opposed in half of the Sc–Sc pairs at 3.76 Å and all at 19.37 Å (0.2 μB on Sc)", "energy_meV_per_magnetic_atom": 21}]}, "structure": {"cell": {"a": 3.764, "c": 19.372}, "sites": [["La", "1a", 0, 0, 0], ["La", "2g", 0, 0, 0.1932], ["La", "2g", 0, 0, 0.3828], ["Sc", "1d", 0.5, 0.5, 0.5], ["Zn", "2h", 0.5, 0.5, 0.0961], ["Zn", "2h", 0.5, 0.5, 0.292]], "relaxed_in": "r²SCAN", "starting_structure": "a calculated one from the Alexandria database"}, "ground_state": {"method": "r²SCAN", "program": "dft", "energy_above_hull_meV_per_atom": 50}, "notes_on_the_results": {"notes": ["By their coarse meshes of k-points, the list's energies can be several meV off.", "The magnetic order is undecided, since the lowest states are too close to rank with confidence. One of them has opposed spins and no net moment, and the values are for another.", "This is the lowest state found from eight collinear starts. The list's distances and energies, per Sc, are from rougher runs with fewer k-points, on the structure relaxed from parallel spins. With the full k-points, and relaxed only where that promised a gain, the best other state lies 1.7 meV per Sc higher. The list leaves out the state without moments, which lies at +28."]}}